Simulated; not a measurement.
{"formula": "Co2MnTe3", "space_group": "P2_1/m", "property": "orbital make-up of the electronic states", "method": {"name": "r²SCAN+rVV10, with Löwdin's projections of the states", "program": "our DFT code", "known_error": "In our tests on 61 crystals, our DFT code and VASP agreed within 0.05 eV on a centre and 1 point on a share nine times in ten, but another choice of orbitals often changes a share by 10 to 60% of itself, and typically moves a centre by 0.1 eV, or by 0.3 for an early metal's d and 0.7 for a metal's p."}, "notes": ["Our DFT code projects the states on free atoms' orbitals, made orthogonal by Löwdin's method, and our own script averages over energy, so counts and shares are approximate.", "A shell's centre is the mean energy of the middle 80% of its filled states, over all its element's atoms, and its marks are the means around their 10% and 90% points. Its count includes its share of the bonds, so a formally empty shell has one too.", "Energies are from the Fermi level, and states are counted down to −12 eV, or −17 for Te 5s and Te 5p. A shell may have gaps between its marks, so its centre is a mean and needn't be a level. Weight in a distant band can pull a mark far out, and the centre too.", "Densities of states are of both spins, and are converged to about 5%, except beside narrow peaks and in dips. Those at the Fermi level are averaged over about 0.1 eV, so beside a steep edge they take in its tail.", "The rest of the states lies in shells that aren't named, such as most elements' outer s, or in no orbital, as between the atoms. Most metals' empty p shells aren't projected on, so their neighbours' counts and shares take in part of that weight.", "These states are calculated without spin–orbit coupling, which would split Te 5p.", "The remaining notes are on the crystal's structure and ground state.", "r²SCAN+rVV10 can give a metal moments that are too large, or that the real one lacks, and can choose the wrong order.", "r²SCAN puts the magnetic metals Cr, Fe and Co too low in energy beside many of their compounds, so this crystal's energy above the hull may be too high."], "structure": {"cell": {"a": 7.358, "b": 3.834, "c": 10.08, "beta": 106.17}, "sites": [["Co", "2e", 0.0355, 0.25, 0.4291], ["Co", "2e", 0.59, 0.25, 0.0853], ["Mn", "2e", 0.2036, 0.25, 0.7028], ["Te", "2e", 0.575, 0.25, 0.8325], ["Te", "2e", 0.732, 0.25, 0.5062], ["Te", "2e", 0.9495, 0.25, 0.1682]], "relaxed_in": "r²SCAN+rVV10", "starting_structure": "a calculated one from the Alexandria database"}, "values": {"filled_shells": {"Co 3d": {"electrons_per_atom": 7.9, "centre_eV": -2.14, "lower_mark_eV": -4.1, "upper_mark_eV": -0.5}, "Mn 3d": {"electrons_per_atom": 5.6, "centre_eV": -3.09, "lower_mark_eV": -4.5, "upper_mark_eV": -1.1}, "Te 5s": {"electrons_per_atom": 1.9, "centre_eV": -11.52, "lower_mark_eV": -12.4, "upper_mark_eV": -7.2}, "Te 5p": {"electrons_per_atom": 4.4, "centre_eV": -3.2, "lower_mark_eV": -5.3, "upper_mark_eV": -0.7}}, "states_at_the_fermi_level_per_eV_per_atom": 0.39, "mean_states_per_eV_per_atom_in_ranges_from_the_fermi_level": {"−1.5 to 0 eV": 1.06, "−0.3 to 0 eV": 0.87, "0 to 0.3 eV": 0.33, "0 to 1.5 eV": 0.55}, "shares_at_the_fermi_level_percent": {"Co 3d": 48, "Te 5p": 37, "Mn 3d": 8, "Te 5s": 1, "the rest": 6}, "states_at_the_fermi_level_per_eV_per_atom_of_its_element": {"Co 3d": 0.57, "Mn 3d": 0.19, "Te 5s": 0.007, "Te 5p": 0.29}}, "ground_state": {"method": "r²SCAN+rVV10", "program": "our DFT code", "energy_above_hull_meV_per_atom": 115, "magnetic_order": "antiferromagnetic"}, "notes_on_the_results": {"notes": ["Within 1.5 eV of the Fermi level the density of states, per eV and atom and averaged over about 0.1 eV, is highest (1.30) at −0.65 eV. Within 1.5 eV of the Fermi level it is lowest (0.30) at +0.10 eV."]}, "run_times": {"this_property": ["Our DFT code, r²SCAN+rVV10 single point with density of states (24 atoms, 108 k-points, 595-point k-mesh for the density of states, spin-polarised): 4.4 min on 16 vCPUs (AMD EPYC)."]}}